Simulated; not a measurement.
{"formula": "Mg6Pd", "space_group": "Cmcm", "property": "surface energy and work function", "of": {"face": "(0 0 1)", "terminations": ["Mg, with 2 Mg at 0.81 Å beneath it as cut", "Mg2Pd, with Mg at 1.51 Å beneath it as cut"]}, "method": {"name": "r²SCAN on a slab", "program": "dft", "known_error": "In our r²SCAN tests, work functions were 0.2 eV too low on average and up to 0.7 (37 faces of 16 crystals), and five elements' mean surface energies within 21% of measurement; compounds' are untested."}, "notes": ["The surface stress is rough: in our test on one face of a metal, it went from 0.8 to 1.9 N/m with the mesh and the thickness.", "The cut breaks 35.4 Mg–Mg (3.03 to 3.51 Å) and 9.6 Mg–Pd (2.71 to 2.77 Å) bonds per nm², for the two new faces together.", "The slab's two sides differ, so its energy and stress are their means, and any pair of numbers is in the order of the terminations.", "The slab is bare and stoichiometric. A learned potential (PET-OMat) chose its cut and starting positions, from which r²SCAN relaxed it, with its middle held. A reconstruction may have been missed, and no other thickness was tried."], "values": {"mean_surface_energy_J_per_m2": 0.94, "work_function_eV": [3.83, 3.77], "mean_tensile_surface_stress_averaged_over_directions_N_per_m": 0.5, "outer_atoms_move_out_from_slab_middle_A": [{"Mg": -0.2}, {"Mg": 0.0, "Pd": -0.19}]}, "structure": {"cell": {"a": 8.455, "b": 7.361, "c": 9.305}, "sites": [["Mg", "8e", 0.1752, 0, 0], ["Mg", "8f", 0, 0.3372, 0.0872], ["Mg", "8g", 0.1829, 0.7083, 0.25], ["Pd", "4c", 0, 0.0319, 0.25]], "relaxed_in": "r²SCAN", "starting_structure": "a calculated one from the Alexandria database", "slab": {"atoms": 28, "thickness_A": 18.6, "surface_cell": {"a": 5.61, "b": 5.6, "gamma": 97.9}}}, "ground_state": {"method": "r²SCAN", "program": "dft", "energy_above_hull_meV_per_atom": 6, "magnetic_order": "none"}, "notes_on_the_results": {"notes": ["Another cut of this face gives 0.96 J/m², as the mean of its two sides.", "Another cut of this face gives 0.99 J/m²."]}, "run_times": {"this_property": ["The learned potential PET-OMat, first guess at the structure, which DFT may not use (14 atoms): 27 s on 4 vCPUs (AMD EPYC).", "The learned potential PET-OMat, screening and relaxations of candidate slabs, 3 runs (at most 112 atoms): from 46 s (1 face) to 3.6 min (13 faces) on 16 vCPUs, summing to 5.8 min.", "r²SCAN relaxation in a fixed cell, 5 runs (cell with vacuum, 4 steps): from 22 s (28 atoms, 49 k-points) to 63 s (56 atoms, 28 k-points) on 16 vCPUs, summing to 3.4 min.", "r²SCAN single point, 10 runs: from 10 s (14 atoms, 700 k-points) to 91 s (42 atoms, 50 k-points, cell with vacuum) on 16 vCPUs, summing to 8.9 min.", "Together these used 4.9 vCPU-hours.", "These runs were for 5 cuts of its faces together."]}}